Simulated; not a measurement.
{"formula": "K2NaGaSb2", "space_group": "Ibam", "property": "Mössbauer parameters", "of": {"nucleus": "121Sb"}, "method": {"name": "r²SCAN+rVV10", "program": "dft", "known_error": "In our tests its isomer shifts missed 16 measured ones by 0.5 mm/s on average, and its quadrupole couplings missed 83 measured ones of various elements, three of them Sb's, by 10% in the median."}, "notes": ["The parameters are for atoms at rest. Velocities are for the γ ray of 37.13 keV. The coupling is eQVzz, for the ground level's tabulated quadrupole moment Q of −543 mb (Stone, IAEA, INDC(NDS)-0833, 2021).", "The isomer shift is against InSb, from the density at the nucleus by a straight line that is fitted to the measured shifts of 16 sites. In our tests that line put InSb itself at +0.47 mm/s, and not at zero. How well it ranks similar crystals hasn't been tested.", "Spin–orbit coupling is left out, which can move the gradients at and beside Sb. In our tests it moved some heavy elements' by next to nothing, and Bi's in Bi₂Se₃ by over half.", "The remaining notes are on the crystal's structure and ground state.", "Without spin–orbit coupling, a narrow gap in r²SCAN+rVV10 of a compound of Sb, Te, Hg or Tl can be too wide as well as too narrow.", "With spin–orbit coupling a gap in r²SCAN+rVV10 is usually too narrow, so it needn't be nearer the real one than the gap without."], "structure": {"cell": {"a": 7.013, "b": 15.556, "c": 7.021}, "sites": [["K", "8j", 0.2366, 0.1689, 0], ["Na", "4a", 0, 0, 0.25], ["Ga", "4b", 0.5, 0, 0.25], ["Sb", "8j", 0.2064, 0.4007, 0]], "relaxed_in": "r²SCAN+rVV10", "starting_structure": "a calculated one from the Open Quantum Materials Database"}, "values": {"sites": {"Sb": {"isomer_shift_mm_per_s": 0.66, "quadrupole_coupling_mm_per_s": 10.34, "Vzz_1e21_V_per_m2": -23.6, "asymmetry": 0.28, "Vzz_axis": "at 88° to its shortest bond (to Ga)"}}}, "ground_state": {"method": "r²SCAN+rVV10", "program": "dft", "energy_above_hull_meV_per_atom": 0, "magnetic_order": "none"}, "notes_on_the_results": {"notes": ["By Löwdin's projections, Sb's valence shell holds 1.62 s and 4.18 p electrons, of which the p orbital along the axis of Vzz holds 1.65 electrons, and the two across it 1.27 each on average. These counts move charge from anions to cations, so they compare only between sites with like neighbours, and to about 0.03 electron. In our tests such counts followed large changes of a gradient, but not always those of about 10%. In a few test crystals an s electron was worth about −19 mm/s of shift, and a p electron +1."]}, "run_times": {"this_property": ["r²SCAN+rVV10 single point with electric field gradients (12 atoms, 120 k-points): 21 s on 4 vCPUs (AMD EPYC).", "r²SCAN+rVV10 single point (12 atoms, 120 k-points): 28 s on 4 vCPUs (AMD EPYC).", "Together these used 3.3 vCPU-minutes."]}}